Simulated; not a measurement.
{"formula": "LaMgPt4", "space_group": "F-43m", "property": "electric field gradients and quadrupole couplings", "method": {"name": "r²SCAN", "program": "dft", "known_error": "These runs use's own PAW data, which differ from the ground state's."}, "notes": ["The gradients are for atoms at rest. Vzz is the tensor's principal value of largest size.", "Spin–orbit coupling is left out, which can move the gradients at and beside Pt. In our tests it moved some heavy elements' by next to nothing, and Bi's in Bi₂Se₃ by over half.", "We haven't compared a gradient at Pt with measurement, so the known error doesn't cover it."], "caution": "The crystal's structure or ground state is in some doubt; see the notes after the results.", "values": {"sites": {"La": {"Vzz_1e21_V_per_m2": 0.0}, "Mg": {"Vzz_1e21_V_per_m2": 0.0}, "Pt": {"Vzz_1e21_V_per_m2": -23.8, "asymmetry": 0.0, "Vzz_axis": "along ⟨111⟩"}}}, "structure": {"cell": {"a": 7.652}, "sites": [["La", "4a", 0, 0, 0], ["Mg", "4c", 0.25, 0.25, 0.25], ["Pt", "16e", 0.624, 0.624, 0.624]], "relaxed_in": "r²SCAN", "starting_structure": "a calculated one from the Alexandria database"}, "ground_state": {"method": "r²SCAN", "program": "dft", "energy_above_hull_meV_per_atom": 22, "magnetic_order": "none"}, "notes_on_the_results": {"notes": ["Among the atoms of Pt, Vzz lies along 4 different directions.", "By Löwdin's projections in the DFT code, Pt's d orbitals hold 9.02 electrons, and dxy + dx²−y² − (dxz + dyz)/2 − dz² is +0.16, with z along the axis of Vzz. These counts move charge from anions to cations, so they compare only between sites with like neighbours, and to about 0.03 electron. A positive imbalance makes Vzz more positive, but uneven p orbitals, which aren't counted, often outweigh it.", "The gradient at Pt is what is left of large parts that cancel.", "The remaining notes are on the crystal's structure and ground state.", "Spin–orbit coupling takes the ground state's density of states at the Fermi level from 0.40 to 0.56 per eV per atom. So large a change may come from a sharp peak, and is then unreliable."]}, "run_times": {"this_property": ["r²SCAN single point with electric field gradients (6 atoms, 15×15×15 k-mesh): 17 s on 4 vCPUs (AMD EPYC).", "r²SCAN single point with electric field gradients on a coarser k-mesh as a check (6 atoms, 12×12×12 k-mesh): 25 s on 4 vCPUs (Intel Xeon).", "r²SCAN single point (6 atoms, 9×9×9 k-mesh): 15 s on 4 vCPUs (AMD EPYC).", "Together these used 3.8 vCPU-minutes."]}}